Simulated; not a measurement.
{"formula": "Bi2FeAlO6", "space_group": "R3", "property": "relaxed structure and formation energy", "method": {"name": "r²SCAN+U (U = 2.5 eV on Fe)", "program": "dft", "known_error": "On oxides and halides with a U in our tests, it missed measured formation enthalpies by 0.03 eV per atom and volumes by 1% on average. Its competing phases and elements may have used any of our builds. Put on one zero, their energies agreed within 0.13 meV per atom in nine of ten, but about one magnetic run in fifty ended in another state."}, "notes": ["A learned potential took the relaxation's first steps, and DFT finished it. No distortion of lower symmetry was looked for, except any that an order of spins or orbitals brings, so the crystal may be unstable against one.", "The values with spin–orbit coupling rest on a further run, with no atom moved and the spins started along c. All the others leave it out. In our tests on four compounds of Pb, formation energies lay 0.12 eV per atom below measured enthalpies on average without the coupling, and 0.03 below with it.", "The hull is built from a list of measured and predicted phases of these elements, in the same method. Most of those were relaxed by a learned potential and then loosely by DFT, which in a few left the potential's cell as it was.", "The energies of the metals with a U, and of O₂, F₂ and Cl₂, each have a shift that is fitted to measured formation enthalpies.", "A label such as Bi1 counts that element's sites, in the structure's order.", "The formation energy is relative to rhombohedral Bi, Fe's fitted energy, fcc Al and O₂'s fitted energy.", "Our list of phases has no other structure of this formula, so none was compared.", "Its gap is called direct or indirect in the zone of the magnetic cell, which is twice as large as the crystal's primitive cell and folds its bands.", "In our tests on oxides, the gap in r²SCAN with a U missed measured ones by 0.5 eV on average, and was about as often too wide as too narrow.", "r²SCAN+U can choose the wrong magnetic order, or give one to a crystal that really has none."], "values": {"formation_energy_eV_per_atom": -1.926, "energy_above_hull_meV_per_atom": 45, "band_gap_eV": 2.53, "gap_is_direct": false, "least_direct_gap_eV": 2.6, "density_g_per_cm3": 8.34, "volume_Å3_per_atom": 11.88, "magnetic_order": "antiferromagnetic", "kind_of_order_is_decided_in_this_method": true, "net_moment_μB_per_formula_unit": 0.0, "formation_energy_with_spin_orbit_eV_per_atom": -1.832, "band_gap_with_spin_orbit_eV": 2.45, "dimensions_of_bonding": 3, "is_polar": true, "nearest_neighbours_Å": {"Al–O": 1.88, "Fe–O": 1.95, "Bi–O": 2.28}, "neighbours": {"Bi1": "6 O (3 at 2.28 and 3 at 2.51 Å)", "Bi2": "6 O (3 at 2.29 and 3 at 2.52 Å)", "Fe": "6 O (3 at 1.95 and 3 at 2.13 Å) [FeO₆ octahedron, angles 80 to 100°]", "Al": "6 O (3 at 1.88 and 3 at 1.98 Å) [AlO₆ octahedron, angles 82 to 98°]", "O1": "1 Al at 1.88 Å, 1 Fe at 2.13 Å and 2 Bi at 2.28 and 2.52 Å", "O2": "1 Fe at 1.95 Å, 1 Al at 1.98 Å (Fe–O–Al 158°) and 2 Bi at 2.29 and 2.51 Å"}, "shortest_distances_of_other_pairs_Å": {"Bi–Al": 3.02, "Bi–Fe": 3.05, "Fe–Al": 3.87, "Bi–Bi": 3.88}, "lowest_mixture_of_other_formulas": [{"formula": "Bi2O3", "space_group": "P2_1/c", "share_of_atoms": 0.375, "formation_energy_eV_per_atom": -1.373, "structure_is_from": "the Materials Project"}, {"formula": "Bi2Al4O9", "space_group": "Pbam", "share_of_atoms": 0.375, "formation_energy_eV_per_atom": -2.75, "structure_is_from": "the Materials Project"}, {"formula": "Fe2O3", "space_group": "R-3c", "share_of_atoms": 0.25, "formation_energy_eV_per_atom": -1.703, "structure_is_from": "the Materials Project"}], "energy_above_that_mixture_meV_per_atom": 45}, "structure": {"cell": {"a": 5.488, "c": 13.665}, "sites": [["Bi", "3a", 0, 0, 0], ["Bi", "3a", 0, 0, 0.4974], ["Fe", "3a", 0, 0, 0.2234], ["Al", "3a", 0, 0, 0.7188], ["O", "9b", 0.1143, 0.7755, 0.7861], ["O", "9b", 0.124, 0.3573, 0.2907]], "relaxed_in": "r²SCAN+U (U = 2.5 eV on Fe)", "before_relaxation": {"source": "a calculated one from the Open Quantum Materials Database", "space_group": "R3", "cell": {"a": 5.475, "c": 13.542}, "sites": [["Bi", "3a", 0, 0, 0], ["Bi", "3a", 0, 0, 0.498], ["Fe", "3a", 0, 0, 0.2279], ["Al", "3a", 0, 0, 0.7245], ["O", "9b", 0.1061, 0.7686, 0.7942], ["O", "9b", 0.1149, 0.3547, 0.2984]]}}, "notes_on_the_results": {"notes": ["Through its 6 O, Bi1 shares a face with 1 Fe, edges with 3 Al, and corners with 6 Bi (Bi–O–Bi 108 to 109°) and 3 Fe. Through its 6 O, Bi2 shares a face with 1 Al, edges with 3 Fe, and corners with 6 Bi (Bi–O–Bi 108 to 109°) and 3 Al. Through its 6 O, Fe shares a face with 1 Bi, edges with 3 Bi, and corners with 3 Bi and 6 Al. Through its 6 O, Al shares a face with 1 Bi, edges with 3 Bi, and corners with 3 Bi and 6 Fe.", "Occupations of the d shells' natural orbitals, out of 1 for each spin, with U = 2.5 eV on Fe: Fe, majority 1.00 × 3, 0.99 × 2 and minority 0.24 × 2, 0.11, 0.10, 0.09."]}, "run_times": {"relaxation_and_ground_state": ["The learned potential PET-OMat, first guess at the structure, which DFT may not use (10 atoms): 9 s on 4 vCPUs (AMD EPYC).", "r²SCAN+U single point, 7 runs (spin-polarised): from 10 s (10 atoms, 98 k-points, light settings) to 29 s (10 atoms, 7×7×7 k-mesh) on 4 vCPUs (AMD EPYC), summing to 1.7 min.", "r²SCAN+U single point, 4 runs (spin-polarised): from 10 s (20 atoms, 54 k-points, light settings) to 35 s (20 atoms, 200 k-points) on 16 vCPUs (AMD EPYC), summing to 70 s.", "r²SCAN+U relaxation (10 atoms, 98 k-points, spin-polarised, 7 steps): 12 s on 16 vCPUs (AMD EPYC).", "r²SCAN+U single point (10 atoms, 98 k-points, light settings): 8 s on 4 vCPUs (AMD EPYC).", "r²SCAN+U single point with band energies, 4 runs (20 atoms, spin-polarised): from 14 s (24 k-points, bands at 13 k-points) to 64 s (200 k-points, bands at 151 k-points) on 16 vCPUs (AMD EPYC), summing to 2.9 min.", "r²SCAN+U+SOC single point with band energies (20 atoms, 24 k-points, bands at 13 k-points): 97 s on 16 vCPUs (AMD EPYC).", "Together these used 1.7 vCPU-hours."]}}